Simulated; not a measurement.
{"formula": "BaCa2MgSi2O8", "space_group": "P-3", "property": "point defect", "of": {"defect": "Ca vacancy"}, "method": {"name": "HSE06 supercell at one k-point, with the atoms held where r²SCAN left them after a search in PBEsol, and corrected for its size", "program": "VASP 6.6.1, with our DFT code for the band gap and the permittivities, and pydefect 0.10.1 for the correction", "known_error": "This sort of defect wasn't checked systematically, but donors' levels deeper than 0.1 eV were 0.3 eV from measured ones on average, and anion vacancies' 0.5 eV; it binds localised holes less deeply than our study in r²SCAN, by up to 2 eV in the widest gaps."}, "notes": ["Charges from +2 to −2 were calculated, in a supercell of 112 atoms whose images lie 10.9 Å apart. There, at one mean-value k-point, away from Γ, VASP relaxed 39 defect structures with PBEsol, and then, with r²SCAN, the best at each charge that the defect held. A relaxation stops, often at its first step in the second functional, once it is predicted to gain under 4 meV more in the first or 8 meV in the second, and that gain is counted. One that runs out of steps may have up to 50 meV left. The size correction (after Kumagai and Oba) uses a static permittivity of 10.2 to 13.8 by axis.", "Each charge's spin was chosen at a k-point that splits degenerate levels, and in PBEsol unless another came close there, so a higher one may be the true one. Only the nearest neighbours are listed, so longer bonds may be left out.", "The remaining notes are on the crystal's structure and ground state.", "The gap in r²SCAN is typically 20 to 30% too narrow, by our tests."], "caution": "Some of these results are doubtful; see the notes after them.", "values": {"host_band_gap_eV": 6.93, "stable_charges": [2, 0, -1, -2], "transition_levels": [{"charges": "+2/0", "above_valence_band_eV": 0.27, "below_conduction_band_eV": 6.67}, {"charges": "0/-1", "above_valence_band_eV": 1.22, "below_conduction_band_eV": 5.72}, {"charges": "-1/-2", "above_valence_band_eV": 1.35, "below_conduction_band_eV": 5.58}]}, "structure": {"cell": {"a": 5.425, "c": 6.8}, "sites": [["Ba", "1a", 0, 0, 0], ["Ca", "2d", "1/3", "2/3", 0.3407], ["Mg", "1b", 0, 0, 0.5], ["Si", "2d", "1/3", "2/3", 0.7727], ["O", "2d", "1/3", "2/3", 0.0085], ["O", "6g", 0.1163, 0.3544, 0.6752]], "relaxed_in": "r²SCAN", "starting_structure": "a measured one from the Crystallography Open Database"}, "ground_state": {"method": "r²SCAN", "program": "our DFT code", "energy_above_hull_meV_per_atom": 0, "magnetic_order": "none"}, "notes_on_the_results": {"notes": ["VASP then ran HSE06 on five of the defect's structures and on the perfect cell, with the atoms held. Those are the states that were stable in r²SCAN or might become so, and the hybrid hasn't tested any other charge. The valence-band top is the perfect cell's highest level, moved by r²SCAN's step from its k-point to the true top, and the gap of 6.9 eV is HSE06's by our DFT code.", "As the Fermi level rises through the gap, the defect's charge goes from +2 to 0, then −1, then −2. (+2/0) lies 0.27 eV above the valence-band top and 6.67 eV below the conduction-band bottom. It takes more than one electron at once (negative U), and there the charge +1 lies 0.75 eV higher. (0/−1) lies 1.22 eV above the valence-band top and 5.72 eV below the conduction-band bottom. (−1/−2) lies 1.35 eV above the valence-band top and 5.58 eV below the conduction-band bottom.", "Counting from the valence-band top, the study from r²SCAN's energies, in the same gap, has (+2/0) at 0.34 eV; (0/−1) unsettled at 0.39 eV; (−1/−2) at 2.00 eV. That study's energy at a charge of −1 isn't plain r²SCAN's, whose self-interaction tends to spread a carrier. The trapped hole's energy is taken from its orbital, as calculated in the same structure without that carrier.", "At a charge of −2, its 7 nearest O (at first 2.26 to 2.73 Å away) move about 0.15 Å outwards. At a charge of −1, with one unpaired electron and 90% of the atoms' spin on two O, its 7 nearest O (at first 2.26 to 2.73 Å away) move about 0.15 Å outwards. At a charge of 0, one O atom nearby moves 2.0 Å towards the site, and then has 1 Si at 1.63 Å, 1 Mg at 2.22 Å and 2 Ca at 2.44 to 2.47 Å, while one other O atom moves 1.9 Å, and two O have formed a bond of 1.49 Å. At a charge of +2, with two unpaired electrons and 90% of the atoms' spin on four O, one O atom nearby moves 1.4 Å, and then has 1 O at 1.38 Å, while one other O atom moves 0.8 Å towards the site.", "At a charge of +2, HSE06 leaves a force of 1.8 eV/Å, net of any in the perfect cell, on an atom, so that state might gain up to some tenths of an eV by relaxing. With self-interaction taken out, the study in r²SCAN traps a hole 2.00 eV from the valence-band top, at a charge of −1. Methods can differ by half an eV or more on such a carrier, even on one structure.", "At a charge of 0 or above, the vacancy's holes can bond the anions around it in many ways. So further starting structures brought those anions together, or moved one towards the empty site. The most promising new structures, if any, were also relaxed in r²SCAN, and count where it finds them clearly lower. A still lower one isn't ruled out. That near the valence-band top, and at so high a charge, (+2/0) may not lie in the gap at all, given the error of the correction for the cell's size.", "The charge −1 is stable by only 0.07 eV, which is within this method's error, so it may not be stable at all. In the study in r²SCAN, the last hole at a charge of +2 is bound hardly more deeply, if at all, than one that traps itself in the perfect crystal, which gains 1.03 eV with its self-interaction avoided. So it may belong or pass to the host, and that charge may not be stable. HSE06 often makes so wide a gap too narrow, by a few tenths of an eV or, in the widest, by over 2 eV, so levels may lie further from one edge or both than is given, and one just inside the true gap may be missed.", "The remaining notes are on the crystal's structure and ground state.", "Learned potentials relaxed some other structures of this formula and put them higher, and DFT didn't calculate them, so one may still be lower."]}, "run_times": {"this_property": ["Our DFT code, r²SCAN single point (14 atoms, 72 k-points): 8 s on 4 vCPUs (AMD EPYC).", "Our DFT code, HSE06 single point with band energies (14 atoms, 36 k-points, bands at 1 k-point): 34 s on 16 vCPUs (AMD EPYC).", "Our DFT code, r²SCAN single point with band energies (14 atoms, 135 k-points, bands at 4 k-points): 8 s on 4 vCPUs (AMD EPYC).", "Our DFT code, r²SCAN DFPT Γ-point phonons, permittivity and Born charges with their ground state (14 atoms, 72 k-points, further k-points of its own for the field's response): 18 s on 16 vCPUs (AMD EPYC).", "pydefect, finite-size charge corrections, 46 runs: 2 to 4 s each on 4 vCPUs, summing to 1.8 min.", "Its runs, timed or not, include those on the perfect crystal, and the semilocal search for the defect's structures."]}}